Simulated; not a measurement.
{"formula": "Ba2Pd2Sb", "space_group": "C2/c", "property": "plasma frequency and Fermi velocity", "method": {"name": "r²SCAN+rVV10", "program": "The DFT code and BoltzTraP2 26.3.1", "known_error": "In our tests on 28 metals, its plasma frequencies missed the measured ones by 13% in the median and were mostly too high, most of all in the magnets Fe and FeSn, at 1.7 and 2.6 times the measured."}, "notes": ["BoltzTraP2 interpolated the bands from 4720 irreducible k-points. The sums over the Fermi surface are at 300 K, without spin–orbit coupling. The plasma frequency is Drude's, unscreened. All electrons are taken to have one mean free path λ, which isn't calculated. Correlations that make electrons heavier are left out."], "values": {"plasma_frequency_eV": 1.85, "rms_fermi_velocity_1e5_m_per_s": 2.55, "resistivity_times_mean_free_path_1e-16_ohm_m2": 42.2, "lowest_plasma_frequency_eV": 1.19, "highest_plasma_frequency_eV": 2.29, "resistivity_times_mean_free_path_along_best_axis_1e-16_ohm_m2": 30.4, "resistivity_times_mean_free_path_along_worst_axis_1e-16_ohm_m2": 80.4}, "structure": {"cell": {"a": 10.391, "b": 6.128, "c": 8.752, "beta": 103.48}, "sites": [["Ba", "8f", 0.1475, 0.1452, 0.1499], ["Pd", "8f", 0.1308, 0.3756, 0.4939], ["Sb", "4e", 0, 0.65, 0.25]], "relaxed_in": "r²SCAN+rVV10", "starting_structure": "a calculated one from the Alexandria database"}, "ground_state": {"method": "r²SCAN+rVV10", "program": "dft", "energy_above_hull_meV_per_atom": 83, "magnetic_order": "none"}, "notes_on_the_results": {"notes": ["The plasma frequency is 2.29 eV at 10° from [10−1], 1.89 along [101] and 1.19 along b, with a root mean square of 1.85. On their own k-mesh, these sums have 0.55 states per eV and atom at the Fermi level.", "The resistivity times λ is 30.4 × 10⁻¹⁶ Ω m² at 2° from [10−1], 38.8 at 8° from [101] and 80.4 along b, with a harmonic mean of 42.2."]}, "run_times": {"this_property": ["r²SCAN+rVV10 single point with band energies, 13 runs (10 atoms, 192 k-points): from 12 s (bands at 85 k-points) to 95 s (bands at 771 k-points) on 16 vCPUs, summing to 9.0 min.", "BoltzTraP2, band interpolation and Boltzmann transport, 4 runs (10 atoms): from 2 s (4 bands, 85 irreducible k-points) to 8 s (3 bands, 1,543 irreducible k-points) on 4 vCPUs, summing to 15 s.", "BoltzTraP2, band interpolation and Boltzmann transport (10 atoms, 4 bands, 4,720 irreducible k-points): 53 s on 32 vCPUs (AMD EPYC).", "Together these used 2.9 vCPU-hours."]}}